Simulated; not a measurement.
{"formula": "Rb2VSe3", "space_group": "C2/m", "property": "altermagnetism and spin splitting", "method": {"name": "r²SCAN+rVV10", "program": "dft", "known_error": "Its classing of a given order agreed with a second analysis for all 137 antiferromagnets in our tests, so it is as sure as the calculated order and structure."}, "notes": ["The remaining notes are on the crystal's structure and ground state.", "Without a U, the gap in r²SCAN+rVV10 of a compound with moments on an open d shell can be several times too narrow.", "r²SCAN+rVV10 can choose the wrong magnetic order, or give one to a crystal that really has none."], "values": {"is_altermagnet": false, "largest_spin_moment_within_a_sphere_μB": 0.49}, "structure": {"cell": {"a": 13.583, "b": 7.178, "c": 9.855, "beta": 124.56}, "sites": [["Rb", "4i", 0.0867, 0, 0.362], ["Rb", "4i", 0.2961, 0, 0.1809], ["V", "4i", 0.392, 0, 0.8319], ["Se", "4g", 0, 0.2411, 0], ["Se", "4i", 0.204, 0, 0.774], ["Se", "4i", 0.3943, 0, 0.6031]], "relaxed_in": "r²SCAN+rVV10", "starting_structure": "a calculated one from the Open Quantum Materials Database"}, "ground_state": {"method": "r²SCAN+rVV10", "program": "dft", "energy_above_hull_meV_per_atom": 12, "magnetic_order": "antiferromagnetic"}, "notes_on_the_results": {"notes": ["In the calculated order, spins are opposed in all of the V–V pairs at 2.92 Å. The real crystal's pattern can be another.", "It isn't an altermagnet, since a translation takes one spin's atoms to the other's, which makes the two spins' bands the same at every k-point. None of the orders that were searched is one.", "The remaining notes are on the crystal's structure and ground state.", "The crystal's relaxation began in space group P-1 with 12 atoms in the primitive cell, and ended within 0.03 Å of the higher symmetry of space group C2/m."]}}